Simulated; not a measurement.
{"formula": "K2TiSeS2", "space_group": "Cmcm", "property": "refractive index and optical absorption", "method": {"name": "r²SCAN+rVV10 by independent particles, moved to HSE06's gap, without excitons, local fields, phonons or spin–orbit coupling", "program": "dft", "known_error": "In our tests on 54 crystals with direct gaps over 1.2 eV, it missed the refractive index measured below the gap by 3% on average, while Abbe numbers were about a quarter too high, and absorption near the edge was often only half the measured."}, "notes": ["The onsets share the error of HSE06's gap. In our tests on 150 semiconductors to which it gave 1 to 4 eV, HSE06 missed the measured gap by 0.3 eV on average, and was up to about 1 eV too narrow in ionic ones.", "Coordinates of k are in the reciprocal axes of the conventional cell.", "The remaining notes are on the crystal's structure and ground state.", "The gap in r²SCAN+rVV10 is typically 20 to 30% too narrow, by our tests."], "values": {"refractive_index_at_long_wavelengths": 2.33, "electronic_permittivity": 5.44, "refractive_index_at_589_nm": 2.84, "refractive_index_at_589_nm_by_polarisation": {"along a": 2.35, "along b": 2.59, "along c": 3.57}, "birefringence_at_long_wavelengths": 0.324, "birefringence_at_589_nm": 1.215, "abbe_number": null, "onset_of_direct_absorption_at_1_per_μm_eV": 1.91, "onset_above_band_gap_eV": 0.07, "onset_of_direct_absorption_at_10_per_μm_eV": 2.18, "direct_absorption_at_589_nm_per_μm": 4.1, "efficiency_of_an_ideal_solar_cell_0.5_μm_thick_by_direct_absorption_percent": 24.1}, "structure": {"cell": {"a": 11.48, "b": 8.625, "c": 6.467}, "sites": [["K", "8g", 0.1609, 0.1747, 0.25], ["Ti", "4c", 0, 0.58, 0.25], ["Se", "4c", 0, 0.8517, 0.25], ["S", "8e", 0.3589, 0, 0]], "relaxed_in": "r²SCAN+rVV10", "starting_structure": "a calculated one from the Open Quantum Materials Database"}, "ground_state": {"method": "r²SCAN+rVV10", "program": "dft", "energy_above_hull_meV_per_atom": 0, "magnetic_order": "none"}, "notes_on_the_results": {"notes": ["Every transition is moved up by 0.63 eV, which makes the least direct gap 1.85 eV, as in HSE06. That is also its band gap.", "The transition across r²SCAN+rVV10's least direct gap, at the zone-boundary point k = (1, 0, 0), is weak: its Kane energy 2|p|²/m is 0.28 eV, as a mean over polarisations (0.00 along a, 0.00 along b and 0.84 along c). The first transition at that point whose mean Kane energy is 1 eV or more lies 0.44 eV higher.", "Some polarisation reaches 1 per μm at 1.86 eV, and at 2.83 eV all of them do, a spread of 0.97 eV. By axis, it is first reached at 2.37 eV along a, 2.83 eV along b and 1.86 eV along c.", "Up to 9 eV, the mean ε₂, smoothed by 0.1 eV, has peaks of 2.7 at 2.3 eV, 6.4 at 3.6 eV, 6.3 at 5.5 eV and 5.0 at 7.3 eV.", "Light of 589 nm lies above the direct gap, so the index there is the real part of a complex one, which we haven't tested and which can change fast with the wavelength. The mean index doesn't rise from 656 nm to 486, where it is 2.69 and 2.45, so it has no Abbe number.", "The mean indices, the absorption, its onsets and the efficiency are from n and k averaged over the three principal polarisations, whose permittivities are the eigenvalues of the complex tensor. The electronic permittivity is the mean of those eigenvalues in the static limit, and so needn't be the mean index squared. At 589 nm the three polarisations have indices of 2.35, 2.59 and 3.57, and coefficients 4πk/λ of 0.01, 0.03 and 12 per μm. Where the polarisations differ much, a real film or powder can be far from their mean, depending on its grains' size and orientation.", "Sunlight (AM1.5G) offers 18.3 mA/cm² above the band gap of 1.85 eV, of which a film 500 nm thick on a mirror, with no reflection at its front, absorbs 16.9. With only the radiative loss of a perfect absorber with that gap, a film's efficiency would be 24.1%.", "The remaining notes are on the crystal's structure and ground state.", "The crystal's relaxation began in space group C2/c with 12 atoms in the primitive cell, and ended within 0.03 Å of the higher symmetry of space group Cmcm."]}, "run_times": {"this_property": ["HSE06 single point with band energies (12 atoms, 50 k-points, bands at 2 k-points): 17 s on 16 vCPUs (AMD EPYC).", "r²SCAN+rVV10 single point with independent-particle optics (12 atoms, 60 k-points, 126 bands, k·p interpolation between the k-points): 77 s on 4 vCPUs (Intel Xeon).", "r²SCAN+rVV10 single point with independent-particle optics (12 atoms, 60 k-points, 1 k-point for the optics, 29 empty bands): 45 s on 4 vCPUs (Intel Xeon).", "Together these used 13 vCPU-minutes."]}}